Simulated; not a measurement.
{"material": "amorphous C₃₅H₃₄Si₃₁ at 1.958 g/cm³", "nominal_atomic_percent": {"C": 35.0, "H": 34.0, "Si": 31.0}, "how_its_cells_were_made": "Learned potentials (NEPs) cooled 6 melts of about 130 atoms (starting temperature 3400 to 3800 K) at 7.4 to 33 K/ps, at the stated density. Of several coolings of each, the amorphous one of lowest energy was annealed by the learned potential PET-MAD. The amorphous ones were 3 from the NEP fitted to PBEsol. VASP, in r²SCAN+rVV10 without spin, then relaxed each glass's atoms at 0 K. Springs hindered gas molecules from forming while it was hot. The density is an input. So fast a quench leaves far more dangling bonds than a real film has, and the composition may really crystallise or unmix.", "cell": "Number 3 of 3. One cell's values scatter about the glass's.", "atoms_in_the_cell": {"C": 46, "H": 44, "Si": 41}, "structure": {"method": "A learned potential's quench, last relaxed in r²SCAN+rVV10 by our DFT code.", "cubic_cell_side_angstrom": 11.403, "positions_angstrom": {"C": [[4.07, 5.7, 2.52], [3.48, 1.18, 9.46], [7.63, 7.16, 7.38], [5.42, 6.96, 5.33], [6.21, 9.87, 6.5], [10.59, 3.64, 0.68], [5.54, 4.92, 8.67], [8.23, 8.47, 4.54], [9.98, 11.04, 3.96], [3.16, 9.11, 6.64], [9.53, 0.8, 1.21], [7.02, 5.63, 3.62], [3.05, 3.54, 7.61], [9.24, 9.1, 1.69], [9.82, 5.94, 5.35], [3.04, 6.67, 8.09], [1.47, 10.9, 4.69], [4.24, 0.9, 6.22], [2.52, 8.05, 3.04], [0.47, 1.78, 2.65], [1.13, 0.07, 7.72], [6.16, 8.15, 2.22], [1.68, 4.23, 11.19], [9.29, 3.48, 3.48], [3.15, 1.4, 1.0], [6.68, 0.87, 8.14], [3.13, 4.33, 10.79], [7.31, 1.58, 5.26], [0.75, 10.45, 1.73], [9.47, 6.14, 2.6], [0.91, 4.95, 2.95], [11.19, 8.36, 3.64], [2.65, 5.77, 5.26], [7.62, 4.41, 6.31], [0.65, 1.03, 10.79], [6.06, 2.22, 8.27], [5.12, 3.79, 5.66], [5.26, 1.93, 3.2], [11.03, 9.19, 6.43], [2.41, 9.65, 9.76], [9.81, 5.23, 8.42], [4.21, 10.79, 4.1], [0.07, 6.9, 0.7], [5.2, 8.1, 9.18], [2.49, 2.56, 4.63], [7.24, 10.98, 2.94]], "H": [[5.38, 8.85, 1.91], [7.64, 4.25, 1.22], [1.39, 1.02, 7.23], [10.37, 4.3, 8.24], [0.03, 0.12, 7.82], [0.82, 9.75, 0.89], [2.83, 8.1, 1.99], [7.36, 10.85, 0.18], [9.69, 2.71, 6.12], [4.91, 7.78, 10.19], [10.49, 9.63, 7.28], [2.01, 3.29, 7.86], [9.43, 1.44, 9.87], [6.46, 7.61, 1.3], [3.69, 10.02, 3.54], [6.01, 9.78, 7.57], [1.45, 9.11, 9.87], [9.17, 5.07, 9.29], [6.66, 0.25, 9.04], [11.13, 8.12, 6.67], [10.9, 6.93, 11.17], [6.9, 1.6, 1.02], [4.27, 0.47, 9.75], [6.1, 2.5, 2.78], [10.53, 6.01, 8.67], [3.77, 0.5, 0.87], [10.01, 10.58, 10.44], [9.7, 3.96, 0.13], [8.19, 7.91, 7.98], [0.24, 7.56, 4.22], [11.24, 1.65, 5.36], [5.05, 11.01, 1.58], [1.63, 5.79, 5.68], [8.91, 9.11, 0.64], [10.53, 6.75, 5.53], [3.46, 8.26, 3.59], [5.5, 5.59, 0.17], [4.36, 4.69, 2.87], [3.5, 6.91, 0.15], [1.02, 7.41, 0.49], [2.91, 9.53, 10.73], [5.87, 8.96, 9.31], [7.26, 3.46, 10.56], [1.98, 6.54, 7.83]], "Si": [[8.8, 5.66, 6.9], [5.55, 6.74, 3.31], [10.19, 2.41, 2.08], [2.42, 6.13, 3.42], [4.13, 1.9, 7.83], [1.91, 0.13, 9.45], [8.22, 4.76, 2.5], [3.27, 3.93, 5.74], [8.56, 6.7, 4.12], [10.02, 9.3, 4.79], [6.17, 6.65, 8.46], [8.49, 3.01, 5.28], [3.81, 2.51, 10.84], [10.23, 10.68, 2.1], [1.33, 0.79, 1.2], [3.64, 7.13, 6.19], [3.61, 2.44, 2.48], [4.52, 10.41, 5.94], [1.27, 9.49, 3.31], [4.06, 5.58, 0.58], [7.72, 0.39, 1.28], [0.09, 0.69, 4.26], [1.56, 3.2, 3.2], [6.26, 5.16, 5.21], [0.48, 5.05, 1.02], [0.54, 2.91, 10.99], [10.2, 0.61, 10.84], [10.49, 5.02, 3.74], [6.85, 8.21, 5.9], [8.22, 0.14, 4.43], [5.98, 3.27, 9.82], [3.61, 4.95, 8.81], [2.95, 0.74, 4.83], [6.17, 3.75, 7.26], [7.31, 0.11, 6.62], [3.41, 8.51, 8.48], [5.45, 0.07, 2.94], [10.38, 7.63, 2.06], [1.38, 10.08, 6.4], [5.51, 2.04, 5.07], [7.67, 9.15, 2.82]]}}, "density": {"method": "It's an input.", "g_per_cm3": 1.96}, "pressure": {"method": "The static pressure at that density, in r²SCAN+rVV10 by our DFT code.", "known_error": "It was within 1.5 GPa of VASP's in 19 films. It depends on the quench, and isn't a prediction of a deposited film's stress.", "gpa": -5.3}, "thermal_conductivity": {"method": "Calculated by the harmonic theory of Allen and Feldman, in r²SCAN+rVV10 without spin, by our plane-wave PAW DFT code. That relaxed the cell's atoms again at its volume, to 0.003 eV/Å, and found its force constants by perturbation theory, at 500 eV and the k-point (¼, ¼, ¼). They were interpolated to 4×4×4 wavevectors. The long-ranged forces of the Born charges are left out in this cell, where the filled and empty levels at that k-point, which may be a defect's, lie within 0.5 eV, and the levels there are smeared by 0.05 eV. A mode's diffusivity sums its couplings to the others by the heat flux, and we gave that sum's delta function a Gaussian's standard deviation of 1.7 meV, which is four spacings of the lower half of the modes. The modes have Bose–Einstein statistics, and the structure is frozen at every temperature. Anharmonicity, the long free paths of sound waves, any electrons' heat and a film's interfaces are left out.", "known_error": "It failed its check, and can read far too low. For 17 films of silicon nitride, silicon and carbon at room temperature, it gave a median 0.7 of the measured value, and 0.4 to 1.0 for eight in ten. It told them apart no better than one constant does. Hydrogenated silicon came out at a third of the measured value, and a bulk diamond-like carbon at under a tenth. Three carbon films read 0.8 to 1.5 at room temperature, and 0.4 to 0.9 at 100 K.", "cautions": ["Some of these results are doubtful; see the notes after them."], "at_300_k_w_per_m_k": 0.715, "along_x_y_and_z_at_300_k_w_per_m_k": [0.704, 0.964, 0.478], "by_temperature_w_per_m_k": {"100 K": 0.325, "150 K": 0.474, "200 K": 0.581, "250 K": 0.659, "300 K": 0.715, "400 K": 0.788, "500 K": 0.83, "600 K": 0.856}, "notes_on_the_results": {"cautions": ["In this cell, halving or doubling the Gaussian changes the value at 100 K by 17%."]}}, "notes_on_the_results": {"remarks": ["3 of the 6 melts ended with crystallites or stacked layers, and are left out."]}, "run_times": ["r²SCAN+rVV10 relaxation, perturbation theory and Allen–Feldman sums in our DFT code (131 atoms): 747 s on 16 vCPUs (AMD EPYC)."]}